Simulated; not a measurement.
{"formula": "LiGaSeS", "space_group": "Cc", "property": "electric field gradients and quadrupole couplings", "method": {"name": "r²SCAN", "program": "dft", "known_error": "In our tests on 74 crystals, 83 quadrupole couplings of various elements lay typically 10% from the measured ones, and within 25% four times in five, though small ones can be far off."}, "notes": ["The gradients are for atoms at rest. Vzz is the tensor's principal value of largest size. A coupling is the size of eQVzz/h, for the isotope's tabulated quadrupole moment Q (Stone, IAEA, INDC(NDS)-0833, 2021).", "The remaining notes are on the crystal's structure and ground state.", "The gap in r²SCAN is typically 20 to 30% too narrow, by our tests."], "caution": "Some of these results are doubtful; see the notes after them.", "values": {"sites": {"Li": {"Vzz_1e21_V_per_m2": 0.08, "asymmetry": 0.25, "isotope": "7Li", "quadrupole_coupling_size_MHz": 0.077, "highest_NQR_line_MHz": 0.039}, "Ga": {"Vzz_1e21_V_per_m2": 0.58, "asymmetry": 0.6, "Vzz_axis": "at 77° to its shortest bond (to S)", "isotope": "69Ga", "quadrupole_coupling_size_MHz": 2.38, "highest_NQR_line_MHz": 1.26}, "Se": {"Vzz_1e21_V_per_m2": -24.6, "asymmetry": 0.76}, "S": {"Vzz_1e21_V_per_m2": -10.4, "asymmetry": 0.92, "isotope": "33S", "quadrupole_coupling_size_MHz": 17.5, "highest_NQR_line_MHz": 9.88}}}, "structure": {"cell": {"a": 8.097, "b": 8.101, "c": 6.591, "beta": 126.92}, "sites": [["Li", "4a", 0, 0.1366, 0], ["Ga", "4a", 0.0169, 0.3803, 0.5002], ["Se", "4a", 0.1463, 0.1323, 0.7499], ["S", "4a", 0.1263, 0.3884, 0.2504]], "relaxed_in": "r²SCAN", "starting_structure": "a calculated one, made by putting other elements into a structure from the Materials Project or the Crystallography Open Database and relaxing it with the learned potential PET-OMat"}, "ground_state": {"method": "r²SCAN", "program": "dft", "energy_above_hull_meV_per_atom": 3, "magnetic_order": "none"}, "notes_on_the_results": {"notes": ["By Löwdin's projections, Ga's p orbital along the axis of Vzz holds 0.57 electrons, and the two across it 0.56 each on average. These counts move charge from anions to cations, so they compare only between sites with like neighbours, and to about 0.03 electron. In our tests an imbalance of under 0.2 electron followed the gradient poorly.", "Where the asymmetry is near 1, Vzz's sign and axis say little."]}, "run_times": {"this_property": ["r²SCAN single point with electric field gradients (8 atoms, 245 k-points): 21 s on 4 vCPUs (Intel Xeon).", "r²SCAN single point (8 atoms, 245 k-points): 32 s on 4 vCPUs (Intel Xeon).", "Together these used 3.5 vCPU-minutes."]}}